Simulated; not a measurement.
{"series": "Knocking Mo, kicked with any ligands of its own, off bare Mo(110), along the normal, after a modification (added Br)", "what_changes": "the coverage, and with it the site", "about": "These values are gathered from the members' own records, and the series may have further members that aren't given here. A pair of members is compared in the methods that have both. The methods disagree on it if two put it in opposite orders, each by more than any stated margin, and it's otherwise too close to tell if one is within that margin. Signs are counted likewise. A percentage is null where the mean size is within the margin. Agreement between methods doesn't show that they're right.", "quantities": [{"quantity": "the frozen removal energy, in eV", "methods_and_checks": ["In VASP, on few k-points. The energy to take the kicked atoms far away with every atom frozen, theirs and the slab's, as single points on the r²SCAN structure. The slab and the free atoms are each neutral, and each the lowest that a few starting spins led to. The other methods start from r²SCAN's electronic states, and only rVV10 has long-range dispersion. Nothing relaxes, so it's more than a desorption energy. It can't be measured."], "members": [{"member": "none: Mo from atom 48, with 10 bonds to Mo", "note": "Its own record lists doubts.", "r²SCAN": 7.36, "r²SCAN+rVV10": 7.75, "PBEsol": 8.95, "RPBE": 7.08}, {"member": "12 in the cell, or 14.3 per nm²: MoBr₃ from atom 54, with 3 bonds to Br", "r²SCAN": 1.68, "r²SCAN+rVV10": 2.22, "PBEsol": 2.1, "RPBE": 0.87}], "agreement": {"margin": 0.1, "all methods": {"on_each_member's_sign": {"agree": 2, "disagree": 0}, "on_each_pair's_order": {"agree": 1, "disagree": 0}}, "r²SCAN+rVV10 against r²SCAN": {"on_each_member's_sign": {"agree": 2, "disagree": 0}, "on_each_pair's_order": {"agree": 1, "disagree": 0}, "mean_difference": 0.465, "mean_absolute_difference_as_percent_of_the_mean_size": 10.3, "mean_absolute_difference_in_changes_between_members_as_percent_of_their_mean_size": 2.6}, "PBEsol against r²SCAN": {"on_each_member's_sign": {"agree": 2, "disagree": 0}, "on_each_pair's_order": {"agree": 1, "disagree": 0}, "mean_difference": 1.0, "mean_absolute_difference_as_percent_of_the_mean_size": 22.2, "mean_absolute_difference_in_changes_between_members_as_percent_of_their_mean_size": 20.6}, "RPBE against r²SCAN": {"on_each_member's_sign": {"agree": 2, "disagree": 0}, "on_each_pair's_order": {"agree": 1, "disagree": 0}, "mean_difference": -0.545, "mean_absolute_difference_as_percent_of_the_mean_size": 12.1, "mean_absolute_difference_in_changes_between_members_as_percent_of_their_mean_size": 9.3}}}]}